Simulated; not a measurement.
{"formula": "Y3Ag2Zn7", "space_group": "R-3m", "property": "electric field gradients and quadrupole couplings", "method": {"name": "r²SCAN", "program": "dft", "known_error": "In our tests on 74 crystals, 83 quadrupole couplings of various elements lay typically 10% from the measured ones, and within 25% four times in five, though small ones can be far off."}, "notes": ["The gradients are for atoms at rest. Vzz is the tensor's principal value of largest size. A coupling is the size of eQVzz/h, for the isotope's tabulated quadrupole moment Q (Stone, IAEA, INDC(NDS)-0833, 2021). A site's number counts its element's sites in the structure's order."], "caution": "Some of these results are doubtful; see the notes after them.", "structure": {"cell": {"a": 5.411, "c": 26.126}, "sites": [["Y", "3a", 0, 0, 0], ["Y", "6c", 0, 0, 0.1411], ["Ag", "6c", 0, 0, 0.3348], ["Zn", "3b", 0, 0, 0.5], ["Zn", "18h", 0.1636, 0.8364, 0.2489]], "relaxed_in": "r²SCAN", "starting_structure": "a calculated one from the Alexandria database"}, "values": {"sites": {"Y1": {"Vzz_1e21_V_per_m2": 3.57, "asymmetry": 0.0}, "Y2": {"Vzz_1e21_V_per_m2": -0.51, "asymmetry": 0.0}, "Ag": {"Vzz_1e21_V_per_m2": -3.73, "asymmetry": 0.0}, "Zn1": {"Vzz_1e21_V_per_m2": 2.49, "asymmetry": 0.0, "Vzz_axis": "along c", "isotope": "67Zn", "quadrupole_coupling_size_MHz": 7.34, "highest_NQR_line_MHz": 2.2}, "Zn2": {"Vzz_1e21_V_per_m2": 2.0, "asymmetry": 0.48, "Vzz_axis": "at 31° to its shortest bond (to Zn)", "isotope": "67Zn", "quadrupole_coupling_size_MHz": 5.9, "highest_NQR_line_MHz": 1.7}}}, "ground_state": {"method": "r²SCAN", "program": "dft", "energy_above_hull_meV_per_atom": 49, "magnetic_order": "none"}, "notes_on_the_results": {"notes": ["At Y1, Y2 and Ag, a coarser mesh of k-points may change the gradient by up to a quarter, or by 0.04 × 10²¹ V/m² where it is small."]}, "run_times": {"this_property": ["r²SCAN single point with electric field gradients (12 atoms, 864 k-points): 10 s on 16 vCPUs (AMD EPYC).", "r²SCAN single point with electric field gradients (12 atoms, 500 k-points): 26 s on 4 vCPUs (AMD EPYC).", "Together these used 4.4 vCPU-minutes."]}}